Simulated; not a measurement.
{"formula": "TiIrGa", "space_group": "P-62m", "property": "phonon-limited electrical resistivity", "method": {"name": "An attempt at harmonic phonons and their coupling to the electrons by linear response in r²SCAN, without spin–orbit coupling, and then at the Boltzmann equation, whose result our own script scales to the converged plasma energy", "program": "dft"}, "notes": ["The DFT code relaxed the crystal again in r²SCAN, where its volume is the same. Linear response gave its harmonic phonons and their coupling to the electrons, on a mesh that stands for a supercell 12 Å wide. The electrons' smearing of 0.4 eV, with which the phonons were calculated, can hide a weak charge-density wave. For the sums over the Fermi surface, the phonons and their coupling were interpolated onto a much denser mesh.", "Spin–orbit coupling is left out, which may matter with Ir."], "caution": "Some of these results are doubtful; see the notes after them.", "values": {"resistivity_300K_microohm_cm": null}, "structure": {"cell": {"a": 7.228, "c": 2.981}, "sites": [["Ti", "3f", 0.38, 0, 0], ["Ir", "1a", 0, 0, 0], ["Ir", "2d", "1/3", "2/3", 0.5], ["Ga", "3g", 0.7114, 0, 0.5]], "relaxed_in": "r²SCAN", "starting_structure": "a calculated one from the Alexandria database"}, "ground_state": {"method": "r²SCAN", "program": "dft", "energy_above_hull_meV_per_atom": 0, "magnetic_order": "none"}, "notes_on_the_results": {"notes": ["No value is given. It is a semimetal or a poor metal, with a plasma energy of 1.4 eV in r²SCAN, whose few carriers depend too much on the functional and the mesh.", "The run's numbers follow all the same. They may be far off.", "By the Boltzmann equation, phonons give a perfect crystal 77.6 μΩ cm at 300 K, as the inverse of its mean conductivity. It is 62.7 in the plane of a and b, and 148 along c.", "Carriers, in r²SCAN: a plasma energy of 1.37 eV, 0.12 states per eV per atom at the Fermi level, and a root mean square speed of 0.30 × 10⁶ m/s. The plasma energy is a root mean square over directions. It is 1.50 in the plane of a and b, and 1.06 along c. The density of states is averaged over much less than 0.1 eV, and a mean over that range differs from it.", "Scattering: λ = 0.12, and λ_tr = 0.12 with each collision counted by how much it turns the current. Half of λ_tr comes from phonons under 18.6 meV. The lifetime, by Drude's formula, is 33.8 fs.", "In μΩ cm, the resistivity is 1207 λ_tr over the square of the plasma energy in eV, times 0.95 for how fully 300 K excites the phonons, and times 1.01 for the rest: the current favours the states that scatter least, and the bands change within kT of the Fermi level. With only the temperature and the phonons' excitation changed, as in Ziman's formula, it rises by 0.368% per K at 300 K, and falls to 11.5 μΩ cm at 77 K, where that formula errs high. Half of the resistivity at 77 K comes from phonons under 13.2 meV.", "The mean free path, weighted by the current, is 10.7 nm. A square wire 8 nm wide along a, the best of three directions at right angles, would have 139 μΩ cm, if its walls scatter every electron diffusely. Wires in other directions may differ: in our two tests on cubic metals, they gave up to 7% more in NiAl, and about twice as much in ReO₃.", "By Drude's formula, the resistivity is scaled from the plasma energy on the Fermi surface's mesh to the converged one. The mean free path isn't scaled, and its change with the mesh isn't given. With an eighth of the points on the mesh for the Fermi surface, the resistivity comes out within 1%, and the wire's differs by under 1%. The full mesh's density of states is within 3% of the converged one. The phonons' own mesh wasn't refined."], "on_the_method": {"known_error": "In our tests it gave 0.35 to 1.6 times the measured resistivities of 37 compounds, and typically 0.85 times. Those runs had passed the checks that this one failed."}}, "run_times": {"this_property": ["r²SCAN single point, 2 runs (9 atoms): 11 s (128 k-points) and 32 s (833 k-points) on 4 vCPUs (Intel Xeon).", "r²SCAN relaxation (9 atoms, 325 k-points, 3 steps): 26 s on 4 vCPUs (Intel Xeon).", "r²SCAN DFPT electron–phonon coupling with its ground state, Boltzmann resistivity and Eliashberg equations (9 atoms, 432 k-points, 16-point q-mesh, 5,488-point fine k- and q-mesh): 16 min on 60 vCPUs (Intel Xeon).", "Together these used 16 vCPU-hours."]}}